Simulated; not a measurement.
{"film": "amorphous InGaZnO₄ (cooled at 3 K/ps)", "defect": "an oxygen vacancy", "series": "Oxygen vacancies in amorphous InGaZnO₄ (cooled at 3 K/ps), from site to site", "method": "Plane-wave PAW DFT in our DFT code, at the one k-point (¼, ¼, ¼) and at the film's own fixed lattice. r²SCAN found the structures, with the middle of a smooth cutoff at 330 eV in the searches and then at 540 eV. HSE06, DD-PBE0 and HISS are single points at those structures, at 510 eV. DD-PBE0 has 1/ε∞ = 0.275 of exact exchange, by the film's calculated ε∞, and HISS is a double range-separated hybrid. An even number of electrons was relaxed without spin, and then tested for a lower magnetic state in r²SCAN, but in the hybrids only at saddles with a narrow gap. \"HSE06, relaxed\" is no single point, but has each structure converged again in HSE06. At each charge DFT relaxed starting structures about the site, and for a full shell that stayed there a learned potential proposed more. The lowest form at the site was taken, which needn't be the lowest in the cell. Where hops were searched, it then settled, step by step, into any lower minimum that it reaches with its electrons kept, either over less than 0.2 eV or, if that minimum is no hop away, by a way no higher than its lowest hop. Values are for the settled form unless they say otherwise. A vacancy lies at that O site of the perfect film which is left over when all O are matched to those by the least movement, so it can move while trapped electrons stay on some of the same metals. An ionised one often settles at another site, and its main level then includes that move. Annealing, which wasn't done, would let an ionised one find lower sites and the glass close up further about it, and so raise its levels. A formation energy has the Fermi level at the conduction edge, counts O from ½O₂ and H from ½H₂ at rest, and has Kumagai and Oba's correction for a charge's images. A level (q/q′) is the Fermi level at which those charges tie. Levels are counted from the same method's conduction edge in the perfect cell, with its atoms at rest, so a negative one is in the gap and a positive one in the band. That edge is at Γ, from a 2×2×2 mesh. Electrons that spread over more than a quarter of the atoms are the band's, and give no value. Atoms' shares and charges, lengths and harmonic wavenumbers are r²SCAN's. A free energy adds the ideal gas and three modes for each atom that comes or goes, and no other change in the film's vibrations or edges. To see whether the glass itself had relaxed, each full shell's form was undone, with any missing O put back in the best of up to 25 holes. A form one hop away wasn't, and may include such a gain. It's the end of one of the lowest few hops, and others may end lower. In, Ga and Zn count as bonded to O within 2.65, 2.35 and 2.5 Å, and to H within 2.45, 2.2 and 2.25. A bond to O is broken or made if it passes that by 0.15 Å on both sides. Coordinates are in Å from the O, the vacant site, the H or the middle of two H.", "film's_making": "The film is modelled by 8 cubic, periodic and stoichiometric cells of 168 atoms, with no surface and no hydrogen of their own. A learned potential cooled each from a melt, at 3 K/ps from 1,900 to 700 K, at no pressure. r²SCAN relaxed the cells to zero pressure, though a cube keeps a shear stress of about 1 GPa, and aged them: it put a vacancy (neutral, and +2) or a proton at each O, or a hydride beside each metal atom, relaxed, undid that and relaxed again, and kept any form that was over 0.04 eV lower with no O–O or metal–metal bond. A wider search can still find lower ones. A sputtered or ALD film isn't made so, and its structure may differ.", "known_errors": "At 34 sites r²SCAN's search was repeated with twice the effort and another seed. Of their 60 forms, 49 kept their energy within 0.05 eV. Seven came out lower, by up to 0.4 eV (about 30% of r²SCAN's gap), and four higher, by up to 0.75. Forms in five compositions were relaxed again in cells eight times as large, in r²SCAN at the lower cutoff and with no new search. Some bare vacancies then gave their electrons to the band, and fell by 0.4 to 1.5 eV (30% of r²SCAN's gap or more), so the small cell can hold forms that a film wouldn't. They were all three neutral ones whose filled level lay within 0.3 eV of the conduction edge, three of 13 from there to 0.7, and seven of nine at +1 within 0.6, but none of 13 deeper forms. With electrons kept at the defect, 39 levels moved by 0.05 eV (root mean square; 4% of that gap), and 81 formation energies by 0.06, but 20 others, in which more than five atoms move over 0.5 Å, by 0.18 (15%). At the same structures, 16 r²SCAN levels differed in VASP by 0.04 eV, and 40 formation energies by 0.07 (root mean squares; 3 and 5% of the gap). From each method's conduction edge, 29 levels lay on average 0.57 eV higher in r²SCAN than in the RPA with G₀W₀'s edge, and 0.40 higher in HSE06 (19 and 14% of G₀W₀'s gap). DD-PBE0's and HISS's differed from the RPA's by 2 and 5% of it (root mean squares), though their gaps are 17% wider. Where the ionised vacancy barely stays at its site, how far it settles depends on the search. ", "lab_check": "We found no measured thermodynamic level or formation energy of this defect in an amorphous film, so those and their trends with composition are unchecked. In crystalline ZnO, each method makes the vacancy deep, with no stable +1 charge, as is observed. Its filled level's depth there was 32% (1.0 eV) less than its absorption peak's energy in HSE06, which misses our bar of 0.8 eV, and 9 to 11% less in DD-PBE0 and HISS. With no bar set, 53 neutral vacancies' filled levels in amorphous InGaZnO₄ were compared with the mean optical depths of states in two sorts of transistor, which were put down to vacancies only by comparison with DFT. On average HSE06's were 17 and 31% too shallow, DD-PBE0's 36 and 13% too deep, and HISS's within 15%. HSE06's gap of amorphous InGaZnO₄ is 21% under measured ones, and DD-PBE0's and HISS's are 8 to 9% over.", "cell": {"atoms": "In24 Ga24 Zn24 O96", "side_Å": 12.8, "film's_density_g/cm³": 5.88}, "site": "cell 8, site 93 (In2GaZn), an O that was chosen at random, apart from its cell's others", "that_O_in_the_perfect_film": {"its_metals_(and_how_many_O_each_has)": "Ga at 1.85 Å (4 O), Zn at 1.96 Å (4 O), In at 2.16 Å (5 O), In at 2.38 Å (6 O)", "Bader_charge_e": -1.3, "electron's_potential_energy_over_the_mean_at_O_eV": -0.63, "atoms_within_3.5_Å_xyz": "O 0.00 0.00 0.00; Ga 1.29 -0.64 1.16; Zn -0.11 1.96 0.12; In -1.94 -0.60 0.74; In -0.04 -1.10 -2.11; O -1.83 -1.55 -1.12; O 2.03 -0.40 -2.14; O 2.28 -1.97 0.40; O -1.66 0.92 2.39; O 2.76 0.54 1.22; O 0.77 -1.14 2.80; O 0.89 2.53 1.69; O 1.50 2.71 -0.82; O -0.17 1.41 -2.89; Zn 1.73 1.48 -2.33; O -1.61 2.79 -0.64"}, "cell's_gap_eV": {"r²SCAN": 1.43, "HSE06": 2.55, "DD-PBE0": 3.5, "HISS": 3.5, "HSE06, relaxed": 2.6}, "calculated_static_permittivity_in_the_correction": 12.8, "charges": [{"charge": "+2", "starting_structures": "28, of which 7 went to another place or bonding", "has_settled_at_another_O_site": {"its_metals_(and_how_many_O_each_has)": "Ga at 1.78 Å (4 O), In at 2.04 Å (6 O)", "Bader_charge_e": -1.29, "electron's_potential_energy_over_the_mean_at_O_eV": 0.7}, "from_the_chosen_site_Å": 3.11, "film's_change": {"furthest_move": "O by 3.22 Å", "move_over_0.5_Å": "3 O, 1 In, 1 Ga and 1 Zn", "bonds_broken": "3 In–O and 2 Zn–O", "bonds_made": "3 In–O, 1 Ga–O and 2 Zn–O"}, "atoms_within_3.5_Å_xyz": "In -1.68 0.89 1.21; O -2.63 -0.71 -0.24; O -0.65 -0.08 2.68; O 1.58 -0.88 -2.22; O 1.40 1.76 1.82; Zn 2.40 1.61 0.22; Ga 0.89 0.61 -2.94; O 2.02 1.64 -1.76; O -2.37 2.04 -0.41; In 0.25 -2.00 2.44; O -0.81 1.19 -2.87; In -2.56 0.41 -2.02; O 1.80 -2.76 -0.32; Zn -1.92 -2.74 -0.38; Ga 0.96 -2.59 -1.98; O -1.42 -2.74 1.50; O 2.17 -1.10 2.42", "formation_energy_eV": {"r²SCAN": 2.91, "HSE06": 3.05, "DD-PBE0": 3.87, "HISS": 4.0, "HSE06, relaxed": 3.09}, "of_which_the_images'_correction_in_r²SCAN_eV": 0.41, "formation_energy_at_the_chosen_site,_before_it_settles_eV": {"r²SCAN": 5.08, "HSE06": 5.26, "DD-PBE0": 6.09, "HISS": 6.3, "HSE06, relaxed": 5.33}}, {"charge": "+1", "starting_structures": "4", "trapped_electrons": {"of_the_highest_filled_level": "Ga with 3 O has 21% (and gains 0.43 e), Zn with 3 O has 15% (and gains 0.24 e)", "closest_of_those_metals": "Ga–Zn at 2.82 Å, against 3.13 in the perfect film"}, "film's_change": {"furthest_move": "O by 1.09 Å", "move_over_0.5_Å": "1 O and 1 Ga", "bonds_made": "1 In–O"}, "trapped_electrons'_Kohn–Sham_level_eV": {"r²SCAN": -1.09, "HSE06": -1.75, "DD-PBE0": -2.62, "HISS": -2.42, "HSE06, relaxed": -1.69}, "formation_energy_eV": {"r²SCAN": 4.75, "HSE06": 4.82, "DD-PBE0": 5.28, "HISS": 5.68, "HSE06, relaxed": 4.85}, "of_which_the_images'_correction_in_r²SCAN_eV": 0.12}, {"charge": "0", "starting_structures": "33", "trapped_electrons": {"of_the_highest_filled_level": "Zn with 3 O has 13% (and gains 0.37 e), Ga with 3 O has 13% (and gains 0.59 e), In with 4 O has 7% (and gains 0.29 e)", "closest_of_those_metals": "Zn–Ga at 2.57 Å, against 3.13 in the perfect film"}, "film's_change": {"furthest_move": "O by 1.16 Å", "move_over_0.5_Å": "1 O", "bonds_broken": "1 In–O", "bonds_made": "1 In–O and 1 Zn–O"}, "atoms_within_3.5_Å_xyz": "Ga 0.98 -0.41 0.99; Zn -0.08 1.76 0.14; In -1.78 -0.44 0.76; O 1.19 -1.95 0.01; In 0.14 -1.41 -2.03; O -1.70 -1.51 -1.05; O 2.70 0.42 1.01; O 2.04 -0.39 -2.15; O 0.98 -0.69 2.80; O 1.52 2.64 -0.80; O 0.90 2.51 1.69; O -1.72 0.98 2.51; O -1.53 2.76 -0.60; Zn 1.71 1.47 -2.35; O -0.14 1.51 -2.93", "trapped_electrons'_Kohn–Sham_level_eV": {"r²SCAN": -1.14, "HSE06": -1.88, "DD-PBE0": -2.75, "HISS": -2.54, "HSE06, relaxed": -1.87}, "formation_energy_eV": {"r²SCAN": 3.83, "HSE06": 3.62, "DD-PBE0": 3.68, "HISS": 4.05, "HSE06, relaxed": 3.62}, "a_lower_form_one_hop_away": {"hop": "the vacancy moves", "barrier_in_r²SCAN_eV": 1.51, "formation_energy_eV": {"r²SCAN": 3.45, "HSE06": 3.26, "DD-PBE0": 3.31, "HISS": 3.63, "HSE06, relaxed": 3.26}}}], "level_(+2/0)_from_the_conduction_edge_eV": {"r²SCAN": 0.46, "HSE06": 0.29, "DD-PBE0": -0.09, "HISS": 0.02, "HSE06, relaxed": 0.26}, "that_level_with_the_lower_forms_one_hop_away_eV": {"r²SCAN": 0.27, "HSE06": 0.1, "DD-PBE0": -0.28, "HISS": -0.18, "HSE06, relaxed": 0.08}, "stable_charge_at_the_conduction_edge,_before_any_hop": {"r²SCAN": "+2", "HSE06": "+2", "DD-PBE0": "0", "HISS": "+2", "HSE06, relaxed": "+2"}, "those_methods_agree_on_it": false, "levels_with_every_charge_at_the_chosen_site_eV": {"(+2/0)": {"r²SCAN": -0.63, "HSE06": -0.82, "DD-PBE0": -1.21, "HISS": -1.13, "HSE06, relaxed": -0.85}, "(+2/+1)": {"r²SCAN": -0.34, "HSE06": -0.44, "DD-PBE0": -0.81, "HISS": -0.63, "HSE06, relaxed": -0.48}, "(+1/0)": {"r²SCAN": -0.92, "HSE06": -1.2, "DD-PBE0": -1.6, "HISS": -1.63, "HSE06, relaxed": -1.22}}, "correlation_energy_U_there,_the_second_electron's_level_less_the_first's_eV": {"r²SCAN": -0.58, "HSE06": -0.76, "DD-PBE0": -0.8, "HISS": -1.0, "HSE06, relaxed": -0.74}, "notes": ["At charge +2, a plain relaxation, as the O left it, took the vacancy to another site, and lower than its form at the chosen site settled, so it settled from there instead.", "At charge +2, the film doesn't go back once the defect is undone, but in r²SCAN stays 0.63 eV over where it began.", "In HISS, the other charge is the stable one after that hop."], "note_on_the_runs": "A run of rough relaxations has up to four, with the time of all and the steps of the longest.", "run_times": ["rough r²SCAN relaxations of a search, in our DFT code, 41 runs (167 to 168 atoms): 53 to 782 s each on 8 vCPUs (AMD EPYC).", "relaxations with a learned potential, and not DFT, 2 runs (167 atoms): 7 to 8 s each on one shared H100.", "r²SCAN relaxation and single point, in our DFT code, 7 runs (167 to 168 atoms): 213 to 546 s each on 8 vCPUs (AMD EPYC, Intel Xeon).", "single points in HSE06, DD-PBE0, HISS, with the search for lower states, in our DFT code, 2 runs (167 atoms): 52 to 160 s each on one H100.", "HSE06 relaxation and single point, in our DFT code, 2 runs (167 atoms): 24 to 59 s each on one H100.", "rough r²SCAN relaxations of a search, in our DFT code, 8 runs (167 to 168 atoms): 178 to 1,018 s each on 4 vCPUs (AMD EPYC, Intel Xeon).", "single points in HSE06, DD-PBE0, HISS, with the search for lower states, in our DFT code, 3 runs (167 to 168 atoms): 41 to 50 s each on one H200.", "HSE06 relaxation and single point, in our DFT code, 3 runs (167 to 168 atoms): 21 to 26 s each on one H200.", "the molecule O₂ in each method, in our DFT code (2 atoms): 256 s on 8 vCPUs (AMD EPYC).", "r²SCAN force constants by finite differences, in our DFT code (168 atoms): 256 s on 8 vCPUs (AMD EPYC).", "single points in r²SCAN, HSE06, DD-PBE0, HISS, with the search for lower states, in our DFT code (168 atoms): 112 s on one H200.", "single points in HSE06, with the search for lower states, in our DFT code (168 atoms): 37 s on one H200."]}